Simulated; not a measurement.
{"formula": "V5O9", "space_group": "P-1", "property": "a calculation that gave no result", "of": {"calculation": "a search for hops corrected by DFT", "settings": {"ion": "O", "by": "vacancy", "directions": 1}}, "method": {"name": "a search for hops corrected by DFT, for the crystal as relaxed in r²SCAN+U (U = 1 eV on V)", "program": "UPET 0.3.1, and the DFT code"}, "notes": ["The remaining notes are on the crystal's structure and ground state.", "r²SCAN+U can choose the wrong magnetic order, or give one to a crystal that really has none."], "caution": "Some of these results are doubtful; see the notes after them.", "structure": {"cell": {"a": 5.5, "b": 6.962, "c": 8.405, "alpha": 70.55, "beta": 74.75, "gamma": 71.83}, "sites": [["V", "1a", 0, 0, 0], ["V", "1c", 0, 0.5, 0], ["V", "2i", 0.2659, 0.1832, 0.5754], ["V", "2i", 0.2781, 0.6776, 0.5833], ["V", "2i", 0.3599, 0.6634, 0.1962], ["V", "2i", 0.3594, 0.1449, 0.2125], ["O", "2i", 0.0281, 0.688, 0.756], ["O", "2i", 0.0636, 0.7022, 0.4194], ["O", "2i", 0.0907, 0.696, 0.0789], ["O", "2i", 0.2526, 0.9631, 0.136], ["O", "2i", 0.2873, 0.9961, 0.7942], ["O", "2i", 0.3113, 0.9643, 0.4647], ["O", "2i", 0.3718, 0.3498, 0.9772], ["O", "2i", 0.4087, 0.3488, 0.3269], ["O", "2i", 0.419, 0.3679, 0.633]], "relaxed_in": "r²SCAN+U (U = 1 eV on V)", "starting_structure": "a measured one from the Crystallography Open Database"}, "ground_state": {"method": "r²SCAN+U", "program": "dft", "energy_above_hull_meV_per_atom": 1, "magnetic_order": "ferromagnetic"}, "notes_on_the_results": {"notes": ["Those differ slightly, which adds to the error of any difference between the runs, and can by itself fail a check.", "No barrier is given for O by vacancies, since a calculation of the supercell couldn't be completed. The search ran in the learned potential PET-OMat, in a supercell of 112 atoms that repeats every 10.5 Å, with the crystal's lattice held. The vacancy is neutral, since the crystal is a metal. In PET-OMat the perfect supercell is slightly unstable: relaxed from small random shifts, its atoms end up to 0.12 Å from their sites, and its energy falls by 1.7 meV per atom, or 0.19 eV in all. The hops are those of the distorted supercell, with one of each kind standing for the rest. As the potential relaxes it in this supercell, without DFT, the vacancy can rest in several forms. The lowest turned up only along one of the paths, and is at O3. Another, which is 0.08 eV higher, is at O5. Another, which is 0.08 eV higher, is at O4. Another, which is 0.17 eV higher, is at O3. Another, which is 0.40 eV higher, is at O2. In r²SCAN+U, O5 is the lowest, and O4 is 0.13 eV higher and the form that turned up along a path is 0.25 eV higher. Energies are counted from the vacancy's lowest form, and the potential's values, in the same supercell, are in brackets. Those values and all of the potential's other figures below come from structures that the potential relaxed and DFT didn't. The potential's figures are counted from its own lowest form, which it puts 0.08 eV below the one that is lowest in r²SCAN+U. The vacancy's hops calculated in r²SCAN+U are one from O3 to O7, of 2.70 Å, with its saddle at 0.96 eV (1.08); one from O5 to O4, of 2.76 Å, at 1.01 eV (0.95); one from O4 to O7, of 2.73 Å, at 1.15 eV (1.22); one from O5 to O3, of 2.76 Å, at 1.26 eV (1.16). The potential's own energies, on structures that it relaxed and DFT didn't, give 1.22 eV in this supercell. Taken as they stand, DFT's give a path along [1 −1 0] at 1.26 eV. That figure comes from a run that broke down, so it is no result. In the supercell the potential has 1.22 eV for the saddle that limits its own easiest path, and on the same structures, with no atom moved, a second potential, MACE-MPA-0, has 1.01 eV.", "The remaining notes are on the crystal's structure and ground state.", "The crystal comes out as a metal with its U, which suits insulators: a U favours moments, and an order of charges or orbitals that would open a gap can be missed."]}, "run_times": {"this_calculation": ["The learned potential PET-OMat, relaxations and nudged elastic bands for a vacancy's hops, then single points of the smaller cell in MACE-MPA-0 (111 atoms, at least 24 paths, minima and saddles relaxed again with 223 atoms): 2.0 h on 16 vCPUs (Intel Xeon).", "The learned potential PET-OMat, finite-difference Hessian to precondition DFT's steps, 8 runs (111 atoms): 73 to 83 s each on 4 vCPUs (Intel Xeon), summing to 10 min.", "r²SCAN+U single point, 10 runs (111 atoms, 48 k-points, spin-polarised): 38 to 74 min each on 32 vCPUs (AMD EPYC), summing to 8.2 h.", "r²SCAN+U single point, 19 runs (111 atoms, 48 k-points, spin-polarised): 10 to 20 min each on 16 vCPUs (AMD EPYC), summing to 5.1 h.", "r²SCAN+U single point, 3 runs (111 atoms, 48 k-points, spin-polarised): 9.1 to 26 min each on 32 vCPUs (AMD EPYC), summing to 46 min.", "r²SCAN+U single point, with its SCF unconverged, 3 runs (111 atoms, 48 k-points, spin-polarised): 74 min to 2.9 h each on 32 vCPUs (AMD EPYC), summing to 5.6 h.", "r²SCAN+U single point, out of memory, 2 runs (111 atoms, 48 k-points, spin-polarised): 14 to 16 s each on 32 vCPUs (AMD EPYC).", "Together these used 579 vCPU-hours."]}}